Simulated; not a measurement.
{"formula": "C12H8BrFO", "space_group": "Cc", "property": "effective masses", "method": {"name": "r²SCAN+rVV10 without spin–orbit coupling or phonons, as the bare bands' conductivity masses, averaged over each edge's carriers at 300 K", "program": "The DFT code and BoltzTraP2 26.3.1"}, "notes": ["A carrier's mass is the harmonic mean over directions.", "The distance to the next band is the least at one k-point, among the states within 0.1 eV of the edge.", "Coordinates of k are in the reciprocal axes of the conventional cell.", "The remaining notes are on the crystal's structure and ground state.", "In a crystal of molecules, the gap in r²SCAN+rVV10 was typically 35 to 45% narrower than by G₀W₀ in our tests."], "structure": {"cell": {"a": 5.87, "b": 22.965, "c": 7.314, "beta": 93.66}, "sites": [["C", "4a", 0, 0.0074, 0], ["C", "4a", 0.0138, 0.2987, 0.6712], ["C", "4a", 0.0404, 0.3025, -0.0029], ["C", "4a", 0.1344, 0.1183, 0.8944], ["C", "4a", 0.2056, 0.0159, 0.92], ["C", "4a", 0.2142, 0.331, 0.6698], ["C", "4a", 0.242, 0.3337, 0.9988], ["C", "4a", 0.2739, 0.0707, 0.865], ["C", "4a", 0.3309, 0.348, 0.8327], ["C", "4a", 0.3621, 0.445, 0.5304], ["C", "4a", 0.4319, 0.3898, 0.4793], ["C", "4a", 0.4247, 0.2158, 0.3366], ["H", "4a", 0.1825, 0.1615, 0.8521], ["H", "4a", 0.2022, 0.4508, 0.5944], ["H", "4a", 0.2686, 0.2406, 0.3412], ["H", "4a", 0.3281, 0.3465, 0.128], ["H", "4a", 0.4333, 0.0766, 0.8006], ["H", "4a", 0.4298, 0.2152, 0.0426], ["H", "4a", 0.4474, 0.4643, 0.0396], ["H", "4a", 0.4899, 0.3719, 0.8307], ["O", "4a", 0.2958, 0.3416, 0.5006], ["Br", "4a", 0.3976, 0.0493, 0.3879], ["F", "4a", 0.4525, 0.2104, 0.6593]], "relaxed_in": "r²SCAN+rVV10", "starting_structure": "a measured one from the Crystallography Open Database"}, "values": {"electron_mass_mₑ": 4.4, "electron_masses_by_direction_mₑ": {"at 12° from a": 2.2, "at 12° from the normal to the ab plane": 5.2, "along b": 23}, "electron_density_of_states_mass_mₑ": 5.3, "effective_density_of_conduction_states_at_300_K_per_cm3": 3.1e+20, "conduction_bottom_at": "zone-boundary point k = (0.5, 0.5, 0)", "distance_to_the_next_conduction_band_eV": 0.05, "hole_mass_mₑ": 5.8, "hole_masses_by_direction_mₑ": {"at 9° from [10−1]": 3.7, "along b": 4.5, "at 3° from [101]": 44}, "hole_density_of_states_mass_mₑ": 7.0, "effective_density_of_valence_states_at_300_K_per_cm3": 4.7e+20, "valence_top_at": "Γ", "distance_to_the_next_valence_band_eV": 0.0}, "ground_state": {"method": "r²SCAN+rVV10", "program": "dft", "energy_above_hull_meV_per_atom": 252, "magnetic_order": "none"}, "notes_on_the_results": {"on_the_method": {"known_error": "We have no test on crystals of molecules or on bands as narrow as its electrons' and holes', whose masses depend strongly on the functional, and whose real carriers often hop as small polarons."}}, "run_times": {"this_property": ["r²SCAN+rVV10 single point with band energies, 5 runs (46 atoms, 24 k-points): from 22 s (bands at 46 k-points) to 79 s (bands at 320 k-points) on 16 vCPUs (AMD EPYC), summing to 4.5 min.", "BoltzTraP2, band interpolation and Boltzmann transport (46 atoms, 6 bands, 499 irreducible k-points): 4 s on 4 vCPUs (AMD EPYC).", "Together these used 73 vCPU-minutes."]}}